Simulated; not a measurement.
{"formula": "Ba2AuP3", "space_group": "Fmmm", "property": "plasma frequency and Fermi velocity", "method": {"name": "r²SCAN+rVV10", "program": "The DFT code and BoltzTraP2 26.3.1", "known_error": "In our tests on 28 metals, its plasma frequencies missed the measured ones by 13% in the median and were mostly too high, most of all in the magnets Fe and FeSn, at 1.7 and 2.6 times the measured."}, "notes": ["BoltzTraP2 interpolated the bands from 1028 irreducible k-points. The sums over the Fermi surface are at 300 K, without spin–orbit coupling. The plasma frequency is Drude's, unscreened. All electrons are taken to have one mean free path λ, which isn't calculated. Correlations that make electrons heavier are left out.", "These are the figures of the magnetic order that is given, and can change much with that order."], "caution": "The crystal's structure or ground state is in some doubt; see the notes after the results.", "structure": {"cell": {"a": 8.813, "b": 9.539, "c": 15.068}, "sites": [["Ba", "8f", 0.25, 0.25, 0.25], ["Ba", "8g", 0.2135, 0, 0], ["Au", "8i", 0, 0, 0.337], ["P", "8i", 0, 0, 0.1809], ["P", "16m", 0, 0.207, 0.4293]], "relaxed_in": "r²SCAN+rVV10", "starting_structure": "a calculated one from the Alexandria database"}, "values": {"plasma_frequency_eV": 1.84, "rms_fermi_velocity_1e5_m_per_s": 3.35, "resistivity_times_mean_free_path_1e-16_ohm_m2": 53.8, "lowest_plasma_frequency_eV": 1.18, "highest_plasma_frequency_eV": 2.16, "resistivity_times_mean_free_path_along_best_axis_1e-16_ohm_m2": 42.7, "resistivity_times_mean_free_path_along_worst_axis_1e-16_ohm_m2": 101}, "ground_state": {"method": "r²SCAN+rVV10", "program": "dft", "energy_above_hull_meV_per_atom": 121, "magnetic_order": "antiferromagnetic", "kind_of_order_is_decided_in_this_method": false}, "notes_on_the_results": {"notes": ["The plasma frequency is 2.16 eV along c, 2.01 along b and 1.18 along a, with a root mean square of 1.84. On their own k-mesh, these sums have 0.30 states per eV and atom at the Fermi level.", "The resistivity times λ is 42.7 × 10⁻¹⁶ Ω m² along c, 44.5 along b and 101 along a, with a harmonic mean of 53.8.", "The remaining notes are on the crystal's structure and ground state.", "Another structure of this formula, one built by analogy with a form of Ba₂PdP₃, in space group P2_1/c, lies 121 meV per atom below the crystal.", "The magnetic order is undecided, since the lowest states are too close to rank with confidence. Only some starts reach its moments, and DFT often gives such a metal moments that the real one lacks, so this one's may not be real."]}, "run_times": {"this_property": ["r²SCAN+rVV10 single point with band energies, 10 runs (24 atoms, 144 k-points, spin-polarised): from 62 s (bands at 72 k-points) to 5.0 min (bands at 514 k-points) on 16 vCPUs, summing to 33 min.", "BoltzTraP2, band interpolation and Boltzmann transport, 5 runs (24 atoms, 20 bands): from 3 s (30 irreducible k-points) to 9 s (1,028 irreducible k-points) on 4 vCPUs, summing to 25 s.", "Together these used 8.8 vCPU-hours."]}}